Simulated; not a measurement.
{"formula": "Pd2Ag3Au4", "space_group": "C2/m", "property": "optical response and colour of a metal", "method": {"name": "r²SCAN", "program": "dft", "known_error": "In our tests on 21 metals, its reflectance near 633 nm missed the measured one by 4 percentage points in the median, but by 19 to 28 in copper, TiN and AuAl₂, and in an earlier test by 38 in VN."}, "notes": ["The spectrum is that of independent particles, without local fields or spin–orbit coupling. The free electrons' damping isn't calculated, but taken as 0.1 eV. The transitions between bands are smeared by 0.1 eV, and their lifetimes, which would smooth peaks and dips, are left out.", "A reflectance is a flat surface's at normal incidence, and the colour is that of its mirror reflection in daylight. They and ε are means over polarisations. The film is free-standing and has that mean ε, and the sunlight is AM1.5G. The sphere is far smaller than the wavelength, and a value for a range is a mean over photon energy.", "r²SCAN puts the filled d bands of Ag and Au too high, so any transitions from them begin too low, in a true metal by some tenths of an eV.", "The lowest plasmon is taken as the first energy at which ε₁ rises through zero with an ε₂ under 2, or under 5 if that zero is sharp."], "structure": {"cell": {"a": 9.04, "b": 4.063, "c": 8.649, "beta": 108.02}, "sites": [["Pd", "4i", 0.3329, 0, 0.7781], ["Ag", "2a", 0, 0, 0], ["Ag", "4i", 0.3322, 0, 0.4442], ["Au", "4i", 0.0004, 0, 0.3319], ["Au", "4i", 0.3332, 0, 0.1116]], "relaxed_in": "r²SCAN", "starting_structure": "a calculated one from the Alexandria database"}, "values": {"unscreened_plasma_energy_of_free_electrons_eV": 6.56, "least_unscreened_plasma_energy_over_polarisations_eV": 6.41, "polarisation_of_plasmon_and_onset": "none, as they are those of the mean ε", "lowest_plasmon_eV": null, "interband_onset_eV": null, "reflectance_percent": {"450 nm": 50, "550 nm": 55, "633 nm": 60, "650 nm": 61}, "permittivity_at_633_nm": {"ε1": -6.9, "ε2": 12}, "interband_ε2": {"0.5 eV": 83, "0.75 eV": 20, "1 eV": 9.7, "1.25 eV": 8.7, "1.5 eV": 12, "2 eV": 11, "3 eV": 9.0, "5 eV": 4.5}, "plasmonic_quality_−ε1/ε2_at_633_nm": 0.59, "colour_CIELAB": {"L*": 79, "a*": 2, "b*": 5, "C*": 5}, "sunlight_absorbed_by_an_opaque_piece_percent": 31, "daylight_through_a_10_nm_film_percent": 35, "width_of_hyperbolic_range_eV": 0.0, "absorption_of_a_small_sphere_in_water_um2_per_um3": {"400 to 700 nm": 25, "700 to 1350 nm": 5.3}, "mean_interband_ε2_from_800_to_2500_nm": 19}, "ground_state": {"method": "r²SCAN", "program": "dft", "energy_above_hull_meV_per_atom": 2, "magnetic_order": "none"}, "notes_on_the_results": {"notes": ["The free electrons' plasma energy is 6.56 eV (6.7 along c, 6.5 perpendicular to the bc plane and 6.4 along b). The mean ε₁ first rises through zero at 6.09 eV, but with an ε₂ of 3.8 that is too damped to count as a plasmon. With such a loss a zero counts only if its width is under a fifth of its energy, and this one's width is more than that energy. The mean ε has no plasmon up to 24 eV.", "Up to 8 eV, the mean ε₂ of the transitions between bands has a local peak of 12 at 1.6 eV. It is already over 1 at 0.3 eV, the lowest energy that is looked at, so no onset is given.", "At 633 nm, depending on the polarisation, the reflectance runs from 57 to 61%, a contrast of 4 points.", "The absorption of a small sphere of it in water has no strong, clear peak between 0.5 and 5 eV, but rises to 89 μm² per μm³ by 5 eV. The sphere's plasmon needs ε₁ near −3.5 and a small ε₂.", "From 5.77 eV to 6.33 eV, ε₁ is negative for one polarisation and positive for another. But to count as hyperbolic it has to be larger in size than ε₂ in both, and no such range is 0.05 eV wide. Within that stretch it comes nearest at 6.09 eV, where ε is −0.10 + 3.8i at 28° from c and 0.10 + 3.7i at 10° from a."]}, "run_times": {"this_property": ["r²SCAN single point with independent-particle optics (9 atoms, 480 k-points, 240-point k-mesh for the optics, 142 bands, k·p interpolation between the k-points): 2.4 min on 16 vCPUs (Intel Xeon)."]}}